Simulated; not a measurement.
{"formula": "InSn", "space_group": "P4/mmm", "property": "orbital make-up of the electronic states", "method": {"name": "r²SCAN, with Löwdin's projections of the states", "program": "our DFT code", "known_error": "In our tests on 61 crystals, our DFT code and VASP agreed within 0.05 eV on a centre and 1 point on a share nine times in ten, but another choice of orbitals often changes a share by 10 to 60% of itself, and typically moves a centre by 0.1 eV, or by 0.3 for an early metal's d and 0.7 for a metal's p."}, "notes": ["Our DFT code projects the states on free atoms' orbitals, made orthogonal by Löwdin's method, and our own script averages over energy, so counts and shares are approximate.", "A shell's centre is the mean energy of the middle 80% of its filled states, over all its element's atoms, and its marks are the means around their 10% and 90% points. Its count includes its share of the bonds, so a formally empty shell has one too.", "Energies are from the Fermi level, and states are counted down to −17 eV. A shell may have gaps between its marks, so its centre is a mean and needn't be a level. Weight in a distant band can pull a mark far out, and the centre too.", "Densities of states are of both spins, and are converged to about 5%, except beside narrow peaks and in dips. Those at the Fermi level are averaged over about 0.1 eV, so beside a steep edge they take in its tail.", "The rest of the states lies in shells that aren't named, such as most elements' outer s, or in no orbital, as between the atoms.", "These states are calculated without spin–orbit coupling, which would split In 5p and Sn 5p.", "The remaining notes are on the crystal's structure and ground state.", "r²SCAN puts grey tin, the reference for Sn, about 0.1 eV per atom too far below white tin, the metal (against the real difference in Mehl et al., arXiv:2010.07168). So a metal's formation energy can be about 0.1 eV too high for each Sn atom, as our fit to measured intermetallics also finds, with a wide scatter. That changes its energy above the hull only where elemental Sn is a competing phase."], "structure": {"cell": {"a": 3.172, "c": 5.377}, "sites": [["In", "1a", 0, 0, 0], ["Sn", "1d", 0.5, 0.5, 0.5]], "relaxed_in": "r²SCAN", "starting_structure": "a calculated one from the Alexandria database"}, "values": {"filled_shells": {"In 5s": {"electrons_per_atom": 1.4, "centre_eV": -4.44, "lower_mark_eV": -8.2, "upper_mark_eV": -0.9}, "In 5p": {"electrons_per_atom": 1.7, "centre_eV": -3.83, "lower_mark_eV": -8.8, "upper_mark_eV": -0.6}, "Sn 5s": {"electrons_per_atom": 1.6, "centre_eV": -6.52, "lower_mark_eV": -9.8, "upper_mark_eV": -2.0}, "Sn 5p": {"electrons_per_atom": 2.3, "centre_eV": -3.12, "lower_mark_eV": -7.8, "upper_mark_eV": -0.5}}, "states_at_the_fermi_level_per_eV_per_atom": 0.5, "mean_states_per_eV_per_atom_in_ranges_from_the_fermi_level": {"−1.5 to 0 eV": 0.47, "−0.3 to 0 eV": 0.51, "0 to 0.3 eV": 0.49, "0 to 1.5 eV": 0.49}, "shares_at_the_fermi_level_percent": {"Sn 5p": 49, "In 5p": 26, "In 5s": 14, "Sn 5s": 8, "the rest": 3}, "states_at_the_fermi_level_per_eV_per_atom_of_its_element": {"In 5s": 0.14, "In 5p": 0.26, "Sn 5s": 0.082, "Sn 5p": 0.49}}, "ground_state": {"method": "r²SCAN", "program": "our DFT code", "energy_above_hull_meV_per_atom": 121, "magnetic_order": "none"}, "notes_on_the_results": {"notes": ["Within 1.5 eV of the Fermi level the density of states, per eV and atom and averaged over about 0.1 eV, is highest (0.55) at +1.10 eV. Within 1.5 eV of the Fermi level it is lowest (0.41) at −1.20 eV."]}, "run_times": {"this_property": ["Our DFT code, r²SCAN single point with density of states (2 atoms, 847 k-points, 5,292-point k-mesh for the density of states): 15 s on 4 vCPUs (Intel Xeon)."]}}